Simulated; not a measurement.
{"material": "CuAu(101) on WO₂(111) (tugarinovite structure)", "family": "metal films on metallic oxides", "design": {"metal": "CuAu(101)", "substrate": "WO2(111)"}, "interface": "CuAu(101) on WO₂(111) (tugarinovite structure)", "metal_structure": "L1₀", "model": "A clean film on a clean face, at 0 K. It is strained to a common cell with at least six of its atoms to a layer, and never to a smaller one or a multiple of that, even where the two lattices match, so it usually meets the face at many different sites. The work of adhesion is the work to part them, or twice the metal's surface energy if that is less. The contact angle follows from it by the Young–Dupré equation.", "method": "r²SCAN+rVV10 with PAW at 450 eV, in the DFT code. The learned potential PET-MAD searched for the face's reconstruction and the film's placing, and DFT relaxed the lowest that it found, with the ceramic's lower half held and the film's outer layers rigid. There is no dipole correction. Each material's crystal and surface energy, and an insulator's band edges, were calculated once beforehand, and aren't among this design's timed runs.", "check_against_measurements": {"summary": "No measurement of wetting was found for these crystals, so the values are unchecked. On insulating oxides and halides, the same method's changes were 0.73 J/m² off, against 0.84 for predicting none.", "properties": {}}, "known_limit": "The work to part is the strained film's, while the metal's surface energy is the unstrained one. The contact angle, the cap on the work of adhesion and any interface energy therefore mix the two, and may be biased where the strain changes the film's area by over 5%, as it does in this cell. The size of that bias wasn't calculated. There is no Hubbard U, and no spin unless the metal is a magnet, so the oxide's metal ions at the cut face may be poorly described.", "warnings": ["The film is perfectly ordered, and none of its elements is let gather at a face. Its contact angle is only formal."], "work_of_adhesion_J_per_m2": 1.5, "work_to_part_J_per_m2": 1.5, "work_to_part_before_sides_relax_J_per_m2": 1.93, "work_to_part_by_PET_MAD_J_per_m2": 1.16, "given_back_as_sides_relax_J_per_m2": {"film": 0.1, "ceramic": 0.33}, "contact_angle_degrees": 86, "metal_surface_energy_J_per_m2": 1.41, "ceramic_surface_energy_mean_of_both_faces_J_per_m2": 2.12, "first_layer_above_highest_ceramic_atom_angstrom": 1.99, "first_layer_to_nearest_ceramic_atom": {"Au–O": {"least_angstrom": 2.31, "mean_angstrom": 2.81, "film_atoms": 8, "film_atoms_near_the_least": 4, "near_means_within_angstrom": 0.35}, "Au–W": {"least_angstrom": 2.83, "mean_angstrom": 3.07, "film_atoms": 8, "film_atoms_near_the_least": 4, "near_means_within_angstrom": 0.35}, "Cu–O": {"least_angstrom": 2.0, "mean_angstrom": 2.66, "film_atoms": 8, "film_atoms_near_the_least": 4, "near_means_within_angstrom": 0.35}, "Cu–W": {"least_angstrom": 2.83, "mean_angstrom": 2.99, "film_atoms": 8, "film_atoms_near_the_least": 8, "near_means_within_angstrom": 0.35}}, "in_the_top_angstrom_of_a_cell_of_the_bare_face": "4 O and 4 W", "area_angstrom2": 109.7, "film_principal_strains": [0.0693, -0.0066], "angle_as_laid_between_film_shortest_in_plane_bond_and_face_shortest_repeat_degrees": 19.3, "k_mesh": [3, 2, 1], "crystals": ["WO₂ is indexed in P21/c, with a = 5.550 Å, b = 4.898 Å, c = 5.660 Å, β = 120.7°, as DFT relaxed it. It started from the Crystallography Open Database's entry 1548686, which PET-MAD relaxed first.", "CuAu is indexed in P4/mmm, with a = 2.845 Å, c = 3.533 Å, as DFT relaxed it. It started from the Crystallography Open Database's entry 9004223, which PET-MAD relaxed first."], "structure_relaxed_by_PET_MAD": {"cell_angstrom": [[9.744, 0.0, 0.0], [0.127, 11.256, 0.0], [0.0, 0.0, 28.093]], "elements": ["O", "O", "O", "O", "O", "O", "O", "O", "W", "W", "W", "W", "W", "W", "W", "W", "O", "O", "O", "O", "O", "O", "O", "O", "O", "O", "O", "O", "O", "O", "O", "O", "W", "W", "W", "W", "W", "W", "W", "W", "O", "O", "O", "O", "O", "O", "O", "O", "O", "O", "O", "O", "O", "O", "O", "O", "W", "W", "W", "W", "W", "W", "W", "W", "O", "O", "O", "O", "O", "O", "O", "O", "O", "O", "O", "O", "O", "O", "O", "O", "W", "W", "W", "W", "W", "W", "W", "W", "O", "O", "O", "O", "O", "O", "O", "O", "Cu", "Cu", "Cu", "Cu", "Cu", "Cu", "Cu", "Cu", "Au", "Au", "Au", "Au", "Au", "Au", "Au", "Au", "Cu", "Cu", "Cu", "Cu", "Cu", "Cu", "Cu", "Cu", "Au", "Au", "Au", "Au", "Au", "Au", "Au", "Au", "Cu", "Cu", "Cu", "Cu", "Cu", "Cu", "Cu", "Cu", "Au", "Au", "Au", "Au", "Au", "Au", "Au", "Au", "Cu", "Cu", "Cu", "Cu", "Cu", "Cu", "Cu", "Cu", "Au", "Au", "Au", "Au", "Au", "Au", "Au", "Au"], "positions_angstrom": [[8.556, 10.557, 5.549], [3.621, 4.929, 5.549], [3.515, 7.696, 5.564], [8.324, 2.068, 5.564], [3.521, 2.127, 5.54], [8.456, 7.755, 5.54], [3.762, 10.518, 5.5], [8.57, 4.89, 5.5], [7.28, 0.528, 6.347], [2.472, 6.156, 6.347], [4.708, 8.926, 6.296], [9.516, 3.298, 6.296], [4.653, 3.402, 6.317], [9.588, 9.03, 6.317], [2.529, 0.549, 6.277], [7.464, 6.177, 6.277], [5.902, 1.89, 6.783], [1.093, 7.518, 6.783], [6.139, 10.281, 6.818], [1.204, 4.653, 6.818], [1.343, 10.324, 6.73], [6.152, 4.696, 6.73], [5.966, 7.451, 6.776], [1.031, 1.823, 6.776], [3.743, 9.395, 7.881], [8.551, 3.767, 7.881], [3.498, 0.993, 7.881], [8.433, 6.621, 7.881], [8.269, 0.96, 7.936], [3.46, 6.588, 7.936], [3.657, 3.821, 7.915], [8.592, 9.449, 7.915], [2.433, 10.708, 8.442], [7.242, 5.08, 8.442], [4.844, 2.312, 8.478], [9.779, 7.94, 8.478], [4.866, 7.832, 8.479], [9.675, 2.204, 8.479], [7.2, 10.694, 8.521], [2.264, 5.066, 8.521], [1.027, 0.608, 9.221], [5.963, 6.236, 9.221], [6.224, 3.53, 9.251], [1.415, 9.157, 9.251], [6.122, 9.029, 9.259], [1.187, 3.401, 9.259], [5.734, 0.668, 9.335], [0.926, 6.296, 9.335], [3.765, 2.281, 10.237], [8.71, 7.914, 10.248], [8.27, 10.692, 10.266], [3.337, 5.061, 10.261], [3.432, 10.683, 10.254], [8.241, 5.06, 10.258], [3.818, 7.853, 10.242], [8.634, 2.229, 10.251], [7.278, 9.042, 11.093], [2.345, 3.413, 11.079], [4.774, 6.209, 11.068], [9.592, 0.588, 11.068], [4.682, 0.619, 11.103], [9.628, 6.252, 11.105], [2.454, 9.041, 11.084], [7.26, 3.417, 11.096], [5.904, 10.308, 11.608], [0.984, 4.689, 11.596], [6.158, 7.486, 11.58], [1.244, 1.842, 11.585], [6.085, 1.892, 11.603], [1.3, 7.501, 11.607], [1.075, 10.297, 11.594], [5.868, 4.66, 11.606], [8.499, 1.018, 12.658], [3.674, 6.628, 12.659], [3.533, 9.433, 12.696], [8.32, 3.849, 12.709], [8.366, 9.474, 12.697], [3.449, 3.804, 12.68], [3.595, 1.016, 12.706], [8.544, 6.662, 12.7], [7.132, 2.292, 13.333], [2.325, 7.918, 13.343], [4.908, 10.756, 13.355], [9.707, 5.137, 13.356], [4.847, 5.103, 13.325], [9.778, 10.74, 13.319], [2.227, 2.299, 13.34], [7.162, 7.928, 13.334], [5.878, 3.572, 13.973], [1.051, 9.178, 13.845], [6.08, 0.742, 13.859], [1.26, 6.385, 13.962], [1.174, 0.756, 13.954], [6.117, 6.371, 13.85], [5.927, 9.209, 13.985], [0.969, 3.56, 13.854], [15.753, 3.644, 15.991], [8.529, 5.041, 15.912], [15.801, 9.271, 16.001], [10.849, 6.382, 15.985], [8.602, 10.659, 15.905], [13.192, 7.83, 15.885], [10.914, 12.01, 15.979], [13.118, 2.21, 15.874], [8.321, 2.204, 15.855], [10.79, 3.657, 16.199], [8.375, 7.85, 15.847], [13.322, 4.99, 15.836], [10.856, 9.279, 16.192], [15.583, 6.573, 16.215], [13.373, 10.626, 15.854], [15.637, 12.208, 16.216], [16.64, 2.062, 18.212], [9.253, 3.406, 18.217], [16.702, 7.691, 18.212], [11.805, 4.855, 18.206], [9.317, 9.035, 18.213], [14.15, 6.161, 18.242], [11.862, 10.481, 18.206], [14.212, 11.79, 18.246], [16.653, 4.828, 18.154], [9.317, 6.287, 18.165], [16.716, 10.459, 18.153], [11.803, 7.611, 18.187], [9.382, 11.91, 18.165], [14.236, 9.039, 18.16], [11.74, 1.982, 18.186], [14.174, 3.41, 18.153], [15.098, 4.649, 20.377], [7.806, 6.056, 20.377], [15.161, 10.277, 20.377], [10.257, 7.463, 20.377], [7.869, 11.684, 20.377], [12.709, 8.87, 20.377], [10.194, 1.835, 20.377], [12.646, 3.242, 20.377], [7.774, 3.242, 20.378], [10.226, 4.649, 20.378], [7.837, 8.87, 20.378], [12.677, 6.056, 20.378], [10.289, 10.277, 20.378], [15.129, 7.463, 20.378], [12.741, 11.684, 20.378], [15.066, 1.835, 20.378], [16.037, 2.989, 22.593], [8.745, 4.396, 22.593], [16.1, 8.617, 22.593], [11.197, 5.803, 22.593], [8.808, 10.024, 22.593], [13.649, 7.21, 22.593], [11.26, 11.431, 22.593], [13.585, 1.582, 22.593], [16.069, 5.803, 22.594], [8.777, 7.21, 22.594], [16.132, 11.431, 22.594], [11.229, 8.617, 22.594], [8.714, 1.582, 22.594], [13.68, 10.024, 22.594], [11.165, 2.989, 22.594], [13.617, 4.396, 22.594]]}, "structure_relaxed_by_DFT": {"cell_angstrom": [[9.744, 0.0, 0.0], [0.127, 11.256, 0.0], [0.0, 0.0, 28.093]], "elements": ["O", "O", "O", "O", "O", "O", "O", "O", "W", "W", "W", "W", "W", "W", "W", "W", "O", "O", "O", "O", "O", "O", "O", "O", "O", "O", "O", "O", "O", "O", "O", "O", "W", "W", "W", "W", "W", "W", "W", "W", "O", "O", "O", "O", "O", "O", "O", "O", "O", "O", "O", "O", "O", "O", "O", "O", "W", "W", "W", "W", "W", "W", "W", "W", "O", "O", "O", "O", "O", "O", "O", "O", "O", "O", "O", "O", "O", "O", "O", "O", "W", "W", "W", "W", "W", "W", "W", "W", "O", "O", "O", "O", "O", "O", "O", "O", "Cu", "Cu", "Cu", "Cu", "Cu", "Cu", "Cu", "Cu", "Au", "Au", "Au", "Au", "Au", "Au", "Au", "Au", "Cu", "Cu", "Cu", "Cu", "Cu", "Cu", "Cu", "Cu", "Au", "Au", "Au", "Au", "Au", "Au", "Au", "Au", "Cu", "Cu", "Cu", "Cu", "Cu", "Cu", "Cu", "Cu", "Au", "Au", "Au", "Au", "Au", "Au", "Au", "Au", "Cu", "Cu", "Cu", "Cu", "Cu", "Cu", "Cu", "Cu", "Au", "Au", "Au", "Au", "Au", "Au", "Au", "Au"], "positions_angstrom": [[8.556, 10.557, 5.549], [3.621, 4.929, 5.549], [3.515, 7.696, 5.564], [8.324, 2.068, 5.564], [3.521, 2.127, 5.54], [8.456, 7.755, 5.54], [3.762, 10.518, 5.5], [8.57, 4.89, 5.5], [7.28, 0.528, 6.347], [2.472, 6.156, 6.347], [4.708, 8.926, 6.296], [9.516, 3.298, 6.296], [4.653, 3.402, 6.317], [9.588, 9.03, 6.317], [2.529, 0.549, 6.277], [7.464, 6.177, 6.277], [5.902, 1.89, 6.783], [1.093, 7.518, 6.783], [6.139, 10.281, 6.818], [1.204, 4.653, 6.818], [1.343, 10.324, 6.73], [6.152, 4.696, 6.73], [5.966, 7.451, 6.776], [1.031, 1.823, 6.776], [3.743, 9.395, 7.881], [8.551, 3.767, 7.881], [3.498, 0.993, 7.881], [8.433, 6.621, 7.881], [8.269, 0.96, 7.936], [3.46, 6.588, 7.936], [3.657, 3.821, 7.915], [8.592, 9.449, 7.915], [2.433, 10.708, 8.442], [7.242, 5.08, 8.442], [4.844, 2.312, 8.478], [9.779, 7.94, 8.478], [4.866, 7.832, 8.479], [9.675, 2.204, 8.479], [7.2, 10.694, 8.521], [2.264, 5.066, 8.521], [1.027, 0.608, 9.221], [5.963, 6.236, 9.221], [6.224, 3.53, 9.251], [1.415, 9.157, 9.251], [6.122, 9.029, 9.259], [1.187, 3.401, 9.259], [5.734, 0.668, 9.335], [0.926, 6.296, 9.335], [3.764, 2.299, 10.246], [8.706, 7.935, 10.258], [8.267, 10.718, 10.279], [3.339, 5.085, 10.271], [3.436, 10.71, 10.26], [8.239, 5.087, 10.267], [3.815, 7.88, 10.247], [8.63, 2.259, 10.258], [7.27, 9.069, 11.082], [2.341, 3.435, 11.072], [4.773, 6.234, 11.059], [9.59, 0.612, 11.059], [4.681, 0.644, 11.094], [9.625, 6.276, 11.096], [2.457, 9.066, 11.073], [7.257, 3.445, 11.082], [5.897, 10.324, 11.626], [0.982, 4.702, 11.613], [6.151, 7.504, 11.6], [1.24, 1.86, 11.605], [6.088, 1.906, 11.619], [1.304, 7.516, 11.624], [1.076, 10.314, 11.611], [5.863, 4.678, 11.622], [8.504, 1.056, 12.649], [3.688, 6.662, 12.658], [3.522, 9.467, 12.685], [8.306, 3.874, 12.702], [8.349, 9.505, 12.694], [3.434, 3.844, 12.675], [3.609, 1.047, 12.7], [8.55, 6.698, 12.691], [7.136, 2.328, 13.308], [2.327, 7.961, 13.318], [4.899, 10.793, 13.337], [9.703, 5.176, 13.324], [4.838, 5.141, 13.305], [9.773, 10.779, 13.287], [2.23, 2.344, 13.322], [7.166, 7.965, 13.313], [5.853, 3.558, 13.967], [1.03, 9.179, 13.843], [6.106, 0.726, 13.86], [1.27, 6.384, 13.961], [1.183, 0.758, 13.948], [6.144, 6.36, 13.849], [5.899, 9.196, 13.983], [0.943, 3.56, 13.852], [15.725, 3.554, 15.966], [8.478, 4.966, 15.919], [15.781, 9.177, 15.98], [10.833, 6.327, 15.954], [8.545, 10.589, 15.919], [13.247, 7.775, 15.89], [10.891, 11.954, 15.945], [13.175, 2.159, 15.877], [8.342, 2.169, 15.865], [10.802, 3.599, 16.157], [8.4, 7.807, 15.859], [13.293, 4.971, 15.834], [10.864, 9.224, 16.149], [15.627, 6.476, 16.164], [13.345, 10.606, 15.848], [15.682, 12.113, 16.169], [16.639, 1.998, 18.171], [9.271, 3.341, 18.178], [16.7, 7.627, 18.168], [11.814, 4.789, 18.174], [9.334, 8.969, 18.175], [14.165, 6.113, 18.19], [11.871, 10.415, 18.174], [14.228, 11.741, 18.194], [16.648, 4.766, 18.118], [9.326, 6.216, 18.116], [16.712, 10.396, 18.118], [11.798, 7.553, 18.131], [9.392, 11.842, 18.118], [14.236, 8.982, 18.109], [11.737, 1.922, 18.129], [14.176, 3.352, 18.103], [15.089, 4.621, 20.303], [7.797, 6.028, 20.303], [15.152, 10.249, 20.303], [10.248, 7.435, 20.303], [7.86, 11.656, 20.303], [12.7, 8.842, 20.303], [10.185, 1.807, 20.303], [12.637, 3.214, 20.303], [7.765, 3.214, 20.303], [10.217, 4.621, 20.303], [7.828, 8.842, 20.303], [12.668, 6.028, 20.303], [10.28, 10.249, 20.303], [15.12, 7.435, 20.303], [12.732, 11.656, 20.303], [15.057, 1.807, 20.303], [16.028, 2.96, 22.519], [8.736, 4.367, 22.519], [16.092, 8.588, 22.519], [11.188, 5.774, 22.519], [8.8, 9.995, 22.519], [13.64, 7.181, 22.519], [11.251, 11.402, 22.519], [13.576, 1.553, 22.519], [16.06, 5.774, 22.519], [8.768, 7.181, 22.519], [16.123, 11.402, 22.519], [11.22, 8.588, 22.519], [8.705, 1.553, 22.519], [13.672, 9.995, 22.519], [11.156, 2.96, 22.519], [13.608, 4.367, 22.519]]}, "run_times": ["search of a film's placings with PET-MAD (160 atoms): 107 s on 16 vCPUs (AMD EPYC).", "r²SCAN+rVV10 relaxation of a slab, 5 runs (64 to 160 atoms): 89 to 536 s each on 16 vCPUs (AMD EPYC)."]}